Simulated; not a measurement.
{"formula": "UGa3", "space_group": "Pm-3m", "property": "optical response and colour of a metal", "method": {"name": "r²SCAN", "program": "dft", "known_error": "In our tests on 21 metals, its reflectance near 633 nm missed the measured one by 4 percentage points in the median, but by 19 to 28 in copper, TiN and AuAl₂, and in an earlier test by 38 in VN."}, "notes": ["The spectrum is that of independent particles, without local fields or spin–orbit coupling. The free electrons' damping isn't calculated, but taken as 0.1 eV. The transitions between bands are smeared by 0.1 eV, and their lifetimes, which would smooth peaks and dips, are left out.", "A reflectance is a flat surface's at normal incidence, and the colour is that of its mirror reflection in daylight. They and ε are means over polarisations. The film is free-standing and has that mean ε, and the sunlight is AM1.5G. The sphere is far smaller than the wavelength, and a value for a range is a mean over photon energy. The dip is the lowest clear local minimum from 390 to 750 nm, and its place is only rough.", "These are the figures of the magnetic order that is given, and can change much with that order. The plasma energy and colour can be far off if the moments are false. Correlation, which makes the electrons of a narrow f band heavier, is left out, so the real plasma energies are probably lower. r²SCAN misplaces the f levels of uranium, so the transitions from or to them are unreliable.", "The lowest plasmon is taken as the first energy at which ε₁ rises through zero with an ε₂ under 2, or under 5 if that zero is sharp. The strongest peak of energy loss can lie far higher. Over 8 eV ε₁ often grazes zero, so the plasmon can be many eV wide, and another zero could have counted. Its energy hasn't been tested against measurement.", "The remaining notes are on the crystal's structure and ground state.", "A partly filled 5f shell has several states in r²SCAN, and a calculation can end in one that is up to 0.1 eV per atom above the lowest, with another gap and another ranking of the magnetic orders. In our tests, r²SCAN's volumes for metals with moments on uranium ran from 4% too small to 7% too large.", "DFT can miss strong correlation in the 5f bands of uranium, so the real states at the Fermi level may be quite different.", "r²SCAN can give a metal moments that are too large, or that the real one lacks, and can choose the wrong order."], "caution": "The crystal's structure or ground state is in some doubt; see the notes after the results.", "structure": {"cell": {"a": 4.256}, "sites": [["U", "1a", 0, 0, 0], ["Ga", "3c", 0, 0.5, 0.5]], "relaxed_in": "r²SCAN", "starting_structure": "a measured one from the Crystallography Open Database"}, "values": {"unscreened_plasma_energy_of_free_electrons_eV": 5.23, "lowest_plasmon_eV": 14.63, "interband_onset_eV": null, "reflectance_percent": {"450 nm": 65, "550 nm": 61, "633 nm": 58, "650 nm": 57}, "permittivity_at_633_nm": {"ε1": 6.1, "ε2": 31}, "dip_in_reflectance": {"wavelength_nm": 720, "reflectance_percent": 54}, "interband_ε2": {"0.5 eV": 18, "0.75 eV": 24, "1 eV": 36, "1.25 eV": 34, "1.5 eV": 29, "2 eV": 32, "3 eV": 14, "5 eV": 11}, "colour_CIELAB": {"L*": 82, "a*": 0, "b*": -3, "C*": 3}, "sunlight_absorbed_by_an_opaque_piece_percent": 38, "daylight_through_a_10_nm_film_percent": 14, "absorption_of_a_small_sphere_in_water_um2_per_um3": {"400 to 700 nm": 11, "700 to 1350 nm": 4.5}, "mean_interband_ε2_from_800_to_2500_nm": 30}, "ground_state": {"method": "r²SCAN", "program": "dft", "energy_above_hull_meV_per_atom": 0, "magnetic_order": "antiferromagnetic"}, "notes_on_the_results": {"notes": ["The mean ε₁ first rises through zero at 0.82 eV, but with an ε₂ of 31 that is too damped to count as a plasmon. The lowest zero that is sharp, or has little loss, is the plasmon at 14.63 eV.", "Up to 8 eV, the mean ε₂ of the transitions between bands has local peaks of 41 at 1.1 eV, 33 at 2.1 eV and 12 at 5.6 eV. It is already over 1 at 0.3 eV, the lowest energy that is looked at, so no onset is given. A clear window, in which it stays under 1 just above the plasmon, is looked for only where the plasmon lies under 5 eV.", "Between 0.5 and 5 eV, a small sphere of it in water absorbs with its most prominent peak at 4.04 eV, where its cross-section for each volume is 53 μm² per μm³ and ε is −1.8 + 7.7i. The sphere's plasmon needs ε₁ near −3.5 and a small ε₂.", "The remaining notes are on the crystal's structure and ground state.", "Learned potentials relaxed some other structures of this formula and put them higher, and DFT didn't calculate them, so one may still be lower.", "The ground state's moments on uranium are the spins alone, without the orbital moments that spin–orbit coupling brings. The real moments on uranium, and their order, may be quite different, and in many such metals they vanish."]}, "run_times": {"this_property": ["r²SCAN single point with independent-particle optics (8 atoms, 8×8×8 k-mesh, 69 empty bands, spin-polarised): 19 min on 4 vCPUs (AMD EPYC)."]}}